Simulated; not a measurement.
{"step": "IrCp(CO)2* → Ir(CO)2* + (Cp)*", "covered_by": "(Cp)*, 3 in the cell, or 1.9 a nm²", "abbreviations": {"Cp": "cyclopentadienyl, C5H5"}, "face": "Ir(111)", "about": "Part of a network of reactions for the thermal atomic layer deposition of Ir on itself. The slab was cut from the crystal at rev-vdW-DF2's lattice (a = 3.859 Å), and is 11.1 Å thick, with its lowest 67% of atoms held. In rev-vdW-DF2's tests of this slab with Cl, CO and an adatom, a finer k-mesh than the energies' moved an energy of adsorption by up to 0.02 eV (1.0%), a wider cell (where the site was the same) by 0.05 eV (2.3%), and more held layers by 0.06 eV (2.9%), where the percentages are of those energies' mean size.", "method": "Plane-wave PAW DFT in our DFT code. rev-vdW-DF2 made the structures and vibrations, from starts that learned potentials proposed, and r²SCAN+rVV10, optB88-vdW and RPBE are single points on those structures. optB88-vdW is close kin to rev-vdW-DF2, so their agreement shows little. RPBE has no dispersion, so it binds large fragments too weakly, to the slab and to each other. A star marks what is adsorbed. Energies are electronic, with no zero-point energy unless they say so. PET-MAD ran with D3 dispersion. The slab is Ir150, with its lowest 100 atoms held, in a cell of 1.61 nm² by 30 Å, with a dipole correction. Its k-mesh is 2×2 shifted for structures and 3×3 shifted for energies, which are extrapolated from a Gaussian smearing of 0.2 eV. Each energy had a search for lower electronic states. rev-vdW-DF2's also tested for a magnet, and the other methods have spin only where it found one. In a bond or a structure the slab's atoms are marked (s) and the layer's (l), and z is from the slab's highest atom under the layer alone. Atoms count as bonded within 1.22 times the sum of their covalent radii plus 0.1 Å, and hollows of different stacking aren't told apart. Wavenumbers are with the slab held still, so by the reduced mass the stretch of a bond to one of its atoms is too low, by up to about half where that atom is much the lighter. The layer is held still too, so the stretch of a heavy atom's bond to one of its light atoms can be several times too low. The layer's copies are spectators, and whatever the equation names is added to them. Every structure has that same count, which stay whole on the slab but are arranged anew, and its energy is taken against the layer alone, as its own search arranged it, which needn't be the lowest way. What is added can squeeze the spectators into the rest of a small cell, which can cost more than on a wide face at this coverage. Only a metal atom that is added, bare or in a complex, may bond to spectators, and not if one of its ligands is their like. Any other bond to one counts as another species, and so as another step. Whether such a layer would form, or last at a process's temperature, isn't tested here. Each reactant and product is at its lowest found, in a cell of its own with the whole layer. But IrCp(CO)2* was sought by landing the free molecule, so a lower form may lie behind a barrier. A path may pass through such a form, and the values still count from the given one.", "the_layer_alone_in_rev-vdW-DF2": {"copies_by_their_bonds": {"C to 1 Ir (×5)": 3}}, "search": "The learned potential PET-MAD began 32 scans, tried tops in 64 further arrangements of the spectators, and refined the lowest. DFT tried 3 of its lowest paths, and a lower one may exist. Moves between sites, of the spectators too, are taken to be faster than the step.", "known_errors": ["Against 15 barriers of small molecules on Ru, Rh, Ir and NiAl, derived from measurements (three are those of functionals that match molecular beams, one of them RPBE), the mean absolute error was 0.41 eV (46% of the mean size) in rev-vdW-DF2, 0.50 (55%) in r²SCAN+rVV10, 0.35 (39%) in optB88-vdW and 0.16 (18%) in RPBE. On average rev-vdW-DF2 put the 7 from the gas 0.56 eV (77%) too low, the 5 splittings on the surface 0.29 eV (31%) too low and the 3 recombinations 0.28 eV (22%) too high. In rev-vdW-DF2, 29 differences between them of over 0.2 eV (0.87 on average) were 58% off, and 86% had the right sign. So rev-vdW-DF2 missed our pass mark (0.2 eV and 25%, with differences under 50% off and 85% right in sign). RPBE met it. Trends between faces are barely tested. No measured case had a halogen, a precursor or a large ligand, or was on Mo or a silicide.", "In all 26 whole reactions that were checked against tabulated enthalpies (of metal halides, carbonyls and RuO₄), all four methods put the way from the gaseous precursor to the film too far uphill, by a mean 1.6 to 1.9 eV a molecule (47% to 57% of the mean size). Their spread doesn't show this error, and how it's shared among the steps is unknown.", "That check is of clean faces. Among spectators only two values were checked, water's binding among O on Ru and CO's barrier to burning among O on Rh (with 0.44 of a layer, against the measured 0.5), and the mean absolute error was 0.18 eV (20% of the mean size) in rev-vdW-DF2, 0.33 (37%) in r²SCAN+rVV10, 0.18 (21%) in optB88-vdW and 0.27 (30%) in RPBE. These are too few for a pass.", "A lower arrangement may exist. A fragment that is no step's reactant has seldom had such a start.", "Of 161 random states and tops on covered faces, a search twice as long from another seed found one lower by over 0.1 eV for 29 (18%), by 1.12 eV at most, and only a higher one for 25. It found one for 1 of the 2 that had none.", "In 14 random cases with no spin in the narrower cells, VASP's r²SCAN+rVV10 gave the saddles' heights over their two ends within 0.008 eV of this program's on average (1.0% of their mean size), and 0.04 eV at worst."], "outcome": "The top is a saddle that was converged on DFT's forces, with a negative curvature along its mode. DFT relaxations from its two sides gave the structures before and after it. Those could stop at 0.05 eV/Å, so either may be a shelf and no true minimum.", "top_above_the_reactants_eV": {"covered": {"rev-vdW-DF2": 0.6, "r²SCAN+rVV10": 0.65, "optB88-vdW": 0.57, "RPBE": 0.53, "range": "0.12 eV, 20% of their mean size (0.08 eV without RPBE)"}, "clean": {"rev-vdW-DF2": 0.41, "r²SCAN+rVV10": 0.41, "optB88-vdW": 0.43, "RPBE": 0.43}}, "top_above_the_free_molecule_eV": {"covered": {"rev-vdW-DF2": -2.47, "r²SCAN+rVV10": -2.96, "optB88-vdW": -2.43, "RPBE": 0.28, "range": "3.24 eV, 159% of their mean size (0.53 eV without RPBE)", "signs": "differ, but only by RPBE's"}, "clean": {"rev-vdW-DF2": -3.15, "r²SCAN+rVV10": -3.68, "optB88-vdW": -3.02, "RPBE": -0.93}}, "rise_of_the_top_from_the_clean_face_eV": {"rev-vdW-DF2": 0.67, "r²SCAN+rVV10": 0.72, "optB88-vdW": 0.59, "RPBE": 1.21, "range": "0.62 eV, 78% of their mean size (0.13 eV without RPBE)", "signs": "agree"}, "entrance": "PET-MAD pressed the molecule through the layer onto the slab and lifted it off in several ways, and DFT relaxed only the highest point of the lowest one or two, with the height of its centre held and springs that keep its bonds from stretching far, which can raise it. A point whose layer then moved by over 0.8 Å is passed over, so the easiest way in may be lower. It lay 3.1 Å from the slab, and at -0.66 eV against the free molecule in rev-vdW-DF2. So no clear barrier over the gas was seen, but the potential may hide one further in.", "rates": {"about": "By transition-state theory, at kT/h over the highest in free energy of the top and the two sides, with no tunnelling, diffusion or count of equivalent paths. Where two fragments meet, a constant is per site, and is to be multiplied by both coverages. The adsorbate's atoms vibrate harmonically on a rigid slab, with imaginary modes and those under 50 cm⁻¹ raised to that, which understates the entropy of what is loosely bound. They leave out the layer's own vibrations and the entropy of its arrangements. The products apart have no energy here, so no rise to them is counted.", "°C": [200, 300, 400], "forward": {"rev-vdW-DF2_zero_point_change_to_the_top_eV": -0.04, "rev-vdW-DF2_prefactor_over_the_top_at_300_°C_per_s": "4.2e+13", "log10_rate_constant_per_s": {"rev-vdW-DF2": [7.5, 8.7, 9.5], "r²SCAN+rVV10": [7.0, 8.2, 9.1], "optB88-vdW": [7.8, 8.9, 9.7], "RPBE": [8.3, 9.3, 10.0], "range": [1.3, 1.1, 0.9], "range_without_RPBE": [0.8, 0.7, 0.6]}}, "from_the_gas": {"about": "Of an ideal gas that is trapped at every collision, and then either leaves or takes this step, on 15 sites a nm². It assumes a free way to where the path begins, which may be a ready hole in the layer, so the real chance may be orders of magnitude lower.", "collisions_per_site_and_s_at_10_Pa": [4600.0, 4100.0, 3800.0], "log10_chance_per_collision_if_the_way_in_is_free": {"rev-vdW-DF2": [0.0, 0.0, 0.0], "r²SCAN+rVV10": [0.0, 0.0, 0.0], "optB88-vdW": [0.0, 0.0, 0.0], "RPBE": [-9.1, -8.5, -8.1], "range": [9.1, 8.5, 8.1], "range_without_RPBE": [0.0, 0.0, 0.0]}}}, "in_rev-vdW-DF2": {"apart": {"IrCp(CO)2*": "Ir to 3 Ir; C to 1 Ir (×5)"}, "along_the_path": {"before": {"eV_against_the_top_on_the_structures_mesh": -0.32, "parting_Ir1–C6_Å": 2.21, "bonded": "Ir to 3 Ir; C to 1 Ir (×4)"}, "top": {"eV_against_the_top_on_the_structures_mesh": 0.0, "parting_Ir1–C6_Å": 2.56, "bonded": "Ir to 3 Ir; C to 1 Ir (×4)"}, "after": {"eV_against_the_top_on_the_structures_mesh": -0.36, "parting_Ir1–C6_Å": 2.97, "bonded": "Ir to 3 Ir; C to 1 Ir (×5)"}}, "at_the_top": {"bonds_to_the_slab_Å": {"Ir1–Ir(s)": [2.57, 2.69, 2.76], "C2–Ir(s)": [2.19], "C4–Ir(s)": [2.2], "C8–Ir(s)": [2.18], "C10–Ir(s)": [2.12]}, "own_bonds_Å": {"C2–C4": 1.44, "C4–C6": 1.47, "C6–C8": 1.45, "C2–C10": 1.49, "C8–C10": 1.51, "Ir1–C12": 1.88, "C12–O13": 1.17, "Ir1–C14": 1.87, "C14–O15": 1.17}, "bader_charge_e": -0.34, "bader_charges_e": {"Ir1": 0.36, "C2": -0.09, "C4": -0.06, "C6": -0.1, "C8": -0.08, "C10": -0.08, "C12": 0.87, "O13": -1.13, "C14": 0.89, "O15": -1.14}, "work_function_eV": {"the_layer_alone": 4.04, "with_it": 4.15}, "wavenumbers_cm-1": "238i 61 72 76 82 91 96 140 160 187 253 373 389 408 435 441 479 487 502 506 593 630 744 762 816 859 897 910 933 938 963 1024 1035 1200 1219 1257 1307 1321 1904 1949 2978 2980 3052 3059 3098", "to_the_nearest_spectators_Å": ["H11–H(l) 2.08", "C12–H(l) 2.48", "Ir1–H(l) 2.83"], "structure_Å": "Ir1 0.00 0.00 1.94; C2 -2.20 4.09 1.97; H3 -2.14 5.14 2.30; C4 -1.13 3.15 2.18; H5 -0.16 3.41 2.60; C6 -1.74 1.83 2.40; H7 -1.49 1.24 3.29; C8 -3.13 1.91 1.99; H9 -3.86 1.24 2.44; C10 -3.50 3.37 1.87; H11 -4.31 3.72 2.53; C12 -0.30 -1.41 3.15; O13 -0.43 -2.30 3.88; C14 1.22 0.99 2.95; O15 2.00 1.59 3.58; Ir(s) -1.24 -1.06 -0.19; Ir(s) 1.42 -1.03 -0.19; Ir(s) 0.14 1.36 -0.24; Ir(s) -1.23 3.71 0.04; Ir(s) -2.64 1.31 -0.04; Ir(s) -4.00 3.67 -0.16; H(l) -5.97 4.96 2.38; H(l) 1.71 -2.70 2.46; H(l) -2.62 -0.95 2.41"}}, "doubts": ["Some of these results are doubtful; see the notes after them."], "notes_on_the_results": {"doubts": ["IrCp(CO)2* has a ring that lies on the surface, and holds its Ir by only one carbon, so it's well on the way to splitting.", "IrCp(CO)2* on the clean face has a ring that lies on the slab, and holds its Ir by only one carbon, so it's well on the way to splitting."]}, "run_times": ["a search for a fragment's layers with the learned potential PET-MAD (230 atoms): 4,885 s on 16 vCPUs (AMD EPYC).", "anneals by molecular dynamics, and relaxations with a learned potential, and not DFT (180 atoms): 146 s on one shared H100.", "relaxations with a learned potential, and not DFT (180 atoms): 1 s on one shared H100.", "rev-vdW-DF2 relaxation of a slab in our DFT code, 4 runs (180 atoms): 257 to 403 s each on 16 vCPUs (AMD EPYC, Intel Xeon).", "a run of our DFT code that needed more memory, 2 runs (180 to 195 atoms): 338 to 377 s each on 16 vCPUs (AMD EPYC, Intel Xeon).", "rev-vdW-DF2 single point on a slab in our DFT code, with a search for lower electronic states, 2 runs (180 to 195 atoms): 884 to 1,070 s each on 32 vCPUs (AMD EPYC).", "a search for a fragment's poses with the learned potential PET-MAD (165 atoms): 2,507 s on 16 vCPUs (AMD EPYC).", "a search for a step's saddles with the learned potential PET-MAD, 2 runs (165 to 195 atoms): 1,929 to 4,525 s each on 16 vCPUs (AMD EPYC).", "a search for a fragment's poses among spectators with the learned potential PET-MAD (195 atoms): 1,752 s on 16 vCPUs (AMD EPYC).", "rev-vdW-DF2 search for a saddle and its ends in our DFT code, with the learned potential PET-MAD choosing the steps (195 atoms): 8,887 s on 16 vCPUs (Intel Xeon).", "r²SCAN+rVV10 single point on a slab in our DFT code, with a search for lower electronic states, 2 runs (180 to 195 atoms): 732 to 746 s each on 16 vCPUs (AMD EPYC).", "optB88-vdW single point on a slab in our DFT code, with a search for lower electronic states, 2 runs (180 to 195 atoms): 256 to 331 s each on 16 vCPUs (AMD EPYC).", "RPBE single point on a slab in our DFT code, with a search for lower electronic states, 2 runs (180 to 195 atoms): 235 to 414 s each on 16 vCPUs (AMD EPYC, Intel Xeon).", "rev-vdW-DF2 single point on a slab in our DFT code, with a search for lower electronic states (180 atoms): 118 s on 16 vCPUs (AMD EPYC).", "rev-vdW-DF2 force constants of an adsorbate by finite differences in our DFT code, 3 runs (195 atoms): 2,845 to 5,622 s each on 16 vCPUs (Intel Xeon)."]}